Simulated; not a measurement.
{"formula": "Ba2AgZn2", "space_group": "C2/m", "property": "Bader charges", "method": {"name": "r²SCAN, with Bader's analysis of the density", "program": "our DFT code", "known_error": "In our tests on over 100 crystals, our DFT code's and VASP's mean charges of an element differed by 0.01 e in the median, and by about 0.3 e at most, in perchlorates, where our DFT code's match a calculation with all the electrons."}, "notes": ["Sites are numbered by element in the order of the structure's list, and are given only where an element's atoms differ by 0.05 e or more.", "A Bader charge is not an oxidation state: in a salt it's usually smaller, and in an alloy it also counts how the atoms share the space.", "Our own script averages the atoms' charges, and gives any maximum of the density on a bond between two like atoms of a non-metal or metalloid to those atoms.", "Electrons between the atoms, as in an electride, count as an atom's unless the density has a maximum there."], "values": {"mean_charges_e": {"Ba": 1.11, "Ag": -0.88, "Zn": -0.67}, "charges_of_unlike_sites_e": {"Ba1": 1.05, "Ba2": 1.18, "Zn1": -0.48, "Zn2": -0.87}, "mean_basin_volumes_Å3": {"Ba": 32.4, "Ag": 31.6, "Zn": 30.9}}, "structure": {"cell": {"a": 12.012, "b": 4.77, "c": 12.256, "beta": 115.71}, "sites": [["Ba", "4i", 0.0984, 0, 0.3897], ["Ba", "4i", 0.298, 0, 0.8567], ["Ag", "4i", 0.4277, 0, 0.1775], ["Zn", "4i", 0.0398, 0, 0.9176], ["Zn", "4i", 0.3985, 0, 0.3893]], "relaxed_in": "r²SCAN", "starting_structure": "a calculated one from the Alexandria database"}, "ground_state": {"method": "r²SCAN", "program": "our DFT code", "energy_above_hull_meV_per_atom": 35, "magnetic_order": "none"}, "run_times": {"this_property": ["Our DFT code, r²SCAN single point with Bader charges (10 atoms, 288 k-points): 17 s on 16 vCPUs (AMD EPYC)."]}}